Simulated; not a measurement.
{"formula": "BaAgInSn2", "space_group": "I-4m2", "property": "optical response and colour of a metal", "method": {"name": "r²SCAN", "program": "dft", "known_error": "In our tests on 21 metals, its reflectance near 633 nm missed the measured one by 4 percentage points in the median, but by 19 to 28 in copper, TiN and AuAl₂, and in an earlier test by 38 in VN."}, "notes": ["The spectrum is that of independent particles, without local fields or spin–orbit coupling. The free electrons' damping isn't calculated, but taken as 0.1 eV. The transitions between bands are smeared by 0.1 eV, and their lifetimes, which would smooth peaks and dips, are left out.", "A reflectance is a flat surface's at normal incidence, and the colour is that of its mirror reflection in daylight. They and ε are means over polarisations. The film is free-standing and has that mean ε, and the sunlight is AM1.5G. The sphere is far smaller than the wavelength, and a value for a range is a mean over photon energy. The dip is the lowest clear local minimum from 390 to 750 nm, and its place is only rough.", "r²SCAN puts the filled d bands of Ag too high, so any transitions from them begin too low, in a true metal by some tenths of an eV.", "The lowest plasmon is taken as the first energy at which ε₁ rises through zero with an ε₂ under 2, or under 5 if that zero is sharp. The strongest peak of energy loss can lie far higher. Over 8 eV ε₁ often grazes zero, so the plasmon can be many eV wide, and another zero could have counted. Its energy hasn't been tested against measurement."], "caution": "The crystal's structure or ground state is in some doubt; see the notes after the results.", "structure": {"cell": {"a": 4.974, "c": 11.769}, "sites": [["Ba", "2a", 0, 0, 0], ["Ag", "2c", 0, 0.5, 0.25], ["In", "2d", 0, 0.5, 0.75], ["Sn", "4e", 0, 0, 0.379]], "relaxed_in": "r²SCAN", "starting_structure": "a calculated one from the Alexandria database"}, "values": {"unscreened_plasma_energy_of_free_electrons_eV": 2.88, "least_unscreened_plasma_energy_over_polarisations_eV": 2.59, "polarisation_of_plasmon_and_onset": "across c", "lowest_plasmon_eV": 11.01, "interband_onset_eV": null, "reflectance_percent": {"450 nm": 55, "550 nm": 57, "633 nm": 57, "650 nm": 55}, "permittivity_at_633_nm": {"ε1": 6.1, "ε2": 27}, "dip_in_reflectance": {"wavelength_nm": 490, "reflectance_percent": 54}, "interband_ε2": {"0.5 eV": 63, "0.75 eV": 29, "1 eV": 25, "1.25 eV": 23, "1.5 eV": 20, "2 eV": 28, "3 eV": 15, "5 eV": 5.3}, "colour_CIELAB": {"L*": 80, "a*": 1, "b*": 1, "C*": 2}, "sunlight_absorbed_by_an_opaque_piece_percent": 44, "daylight_through_a_10_nm_film_percent": 20, "width_of_hyperbolic_range_eV": 0.0, "absorption_of_a_small_sphere_in_water_um2_per_um3": {"400 to 700 nm": 13, "700 to 1350 nm": 5.8}, "mean_interband_ε2_from_800_to_2500_nm": 29}, "ground_state": {"method": "r²SCAN", "program": "dft", "energy_above_hull_meV_per_atom": 35, "magnetic_order": "none"}, "notes_on_the_results": {"notes": ["The free electrons' plasma energy is 2.88 eV (3.0 across c and 2.6 along c). The plasmon is given for light polarised across c, where the crystal conducts best. That polarisation's ε₁ first rises through zero at 1.20 eV, but with an ε₂ of 15 that is too damped to count as a plasmon. The lowest zero that is sharp, or has little loss, is the plasmon at 11.01 eV.", "Up to 8 eV, the mean ε₂ of the transitions between bands has a local peak of 28 at 2.0 eV. For light polarised across c, the ε₂ of the transitions between bands is already over 1 at 0.3 eV, the lowest energy that is looked at, so no onset is given. A clear window, in which it stays under 1 just above the plasmon, is looked for only where the plasmon lies under 5 eV.", "At 633 nm, by axis, ε is 11 + 29i across c and −2.9 + 24i along c. Depending on the polarisation, it reflects 55% across c and 59% along c, a contrast of 4 points.", "The absorption of a small sphere of it in water has no strong, clear peak between 0.5 and 5 eV, but rises to 100 μm² per μm³ by 5 eV. The sphere's plasmon needs ε₁ near −3.5 and a small ε₂.", "From 0.48 eV to 1.20 eV, ε₁ is negative for one polarisation and positive for another, and that is the widest of several such stretches. But to count as hyperbolic it has to be larger in size than ε₂ in both, and no such range is 0.05 eV wide. Within that stretch it comes nearest at 0.72 eV, where ε is −28 + 37i across c and 24 + 25i along c.", "The remaining notes are on the crystal's structure and ground state.", "Another structure of this formula, one from OQMD in space group I4mm, lies 29 meV per atom below the crystal."]}, "run_times": {"this_property": ["r²SCAN single point with independent-particle optics (5 atoms, 400 k-points, 200-point k-mesh for the optics, 82 bands, k·p interpolation between the k-points): 48 s on 4 vCPUs (Intel Xeon)."]}}